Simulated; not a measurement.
{"material": "amorphous C₆₅H₃₅ at 1.858 g/cm³", "family": "covalent amorphous films", "design": {"base": "C", "second": "H", "second_percent": 35, "third": null, "third_percent": 0, "fourth": null, "fourth_percent": 0, "packing": 70}, "nominal_atomic_percent": {"C": 65.0, "H": 35.0}, "method": "One cell of this glass, which learned potentials quenched from the melt and DFT then relaxed. One cell's values scatter about the glass's. Springs hindered gas molecules from forming while it was hot, and where there is Si they also hinder any O from bonding to C or H. The density is an input. So fast a quench leaves far more dangling bonds than a real film has, and the composition may really crystallise or unmix. VASP then calculated the cells in r²SCAN+rVV10 at one k-point, without spin. A cell counts as relaxed if no force is over 0.15 eV/Å. A learned potential proposes how the ions follow a strain or a field, and directions in which it slides are pinned. That can leave one cell's modulus a fifth too high. The moduli are Voigt's averages, an upper bound. Neighbours are counted within 0.4 Å of the sum of their covalent radii but not across four-membered rings, and their means are over the atoms other than hydrogen. The mean bond length averages each kind of bond's median, and leaves out bonds to hydrogen. The formation energy is from the elements' crystals and molecules, whose runs had their own cutoff and k-meshes, with no correction. The electrons' responses are plain r²SCAN's. The spectrum is of independent electrons on a finer mesh, with the empty bands raised by HSE06's shift. The index is at 633 nm, from ε∞ in a finite field, with that spectrum's dispersion. A defect's absorption can pull a cell's index below √ε∞.", "check_against_measurements": {"summary": "Against measurements on deposited films, at their measured densities, this method's mean error, and its root-mean-square error in a change, were: Young's modulus 15% high and 31% (9 cases, and 4 with no value); index 31% high and 76% (10 cases, and 7 with no value); dielectric constant κ 4% low and 23% (13 cases, and 1 with no value). Over amorphous materials of all sorts, they were 1% high and 2% for 50 bond lengths, and 1% high and 13% for 53 coordination numbers. The index did no better than predicting no change. No formation energy or thermal conductivity was compared.", "properties": {"Young's modulus": {"bar": "missed, with an error in a change of 31%, against a bar of 22% and 143% for predicting no change", "least_change_taken_as_resolved": "37%"}, "dielectric constant κ": {"bar": "missed, with an error in a change of 23%, against a bar of 15% and 40% for predicting no change", "least_change_taken_as_resolved": "27%"}, "mean bond length": {"bar": "missed, with an error in a change of 2.7% among films, against a bar of 2% and 22% for predicting no change", "least_change_taken_as_resolved": "4%"}, "mean coordination number": {"bar": "missed, with an error in a change of 13% (15% among films), against a bar of 10% and 69% for predicting no change", "least_change_taken_as_resolved": "17%"}}, "failed": {"refractive index": "an error in a change of 76%, against a bar of 3.5% and 18% for predicting no change"}}, "atoms_in_the_cell": {"C": 85, "H": 46}, "density_g_per_cm3": 1.858, "youngs_modulus_gpa": 127.331, "mean_coordination": 3.247, "mean_bond_length_angstrom": 1.431, "formation_energy_ev_per_atom": 0.176, "pressure_gpa": 5.431, "bulk_modulus_gpa": 101.659, "shear_modulus_gpa": 49.305, "hse06_gap_between_levels_at_gamma_ev": 0.327, "failures": ["It gave no response to a field. Its gap in r²SCAN is under 0.25 eV, which is too narrow for a finite field."], "structure_from_the_learned_potential": {"cubic_cell_side_angstrom": 9.844, "positions_angstrom": {"C": [[6.333, 7.769, 9.557], [3.088, 1.99, 4.113], [4.192, 3.988, 0.442], [8.839, 4.441, 4.69], [1.734, 8.032, 7.481], [6.018, 8.175, 8.127], [6.107, 4.617, 7.232], [8.302, 1.102, 6.046], [3.402, 2.649, 2.885], [6.48, 3.071, 0.733], [6.926, 7.558, 7.163], [0.831, 0.049, 1.022], [8.705, 5.804, 2.245], [6.941, 3.631, 9.354], [4.082, 1.106, 4.614], [5.091, 3.107, 1.08], [8.562, 7.242, 2.613], [0.974, 1.157, 5.44], [4.149, 7.219, 2.31], [1.68, 4.314, 0.21], [2.561, 3.57, 2.225], [4.342, 0.874, 6.001], [5.375, 0.836, 8.696], [0.4, 4.705, 0.495], [7.388, 2.593, 1.708], [7.906, 0.372, 8.907], [9.336, 4.91, 3.342], [7.78, 7.425, 4.905], [5.965, 8.979, 5.436], [1.358, 3.21, 9.088], [5.307, 9.763, 6.365], [9.483, 8.004, 1.978], [6.796, 0.919, 8.058], [0.834, 1.36, 0.534], [5.191, 1.105, 2.461], [4.025, 6.915, 4.741], [1.041, 9.655, 5.421], [1.684, 7.63, 0.675], [8.682, 0.573, 2.211], [0.257, 6.026, 7.424], [9.706, 1.574, 6.411], [7.535, 4.5, 5.297], [9.512, 3.055, 6.638], [1.878, 9.035, 0.595], [0.532, 7.117, 1.225], [9.597, 3.425, 9.623], [1.264, 3.474, 4.85], [5.829, 9.637, 7.721], [4.572, 2.287, 2.141], [4.994, 4.965, 6.431], [4.627, 4.6, 9.104], [7.305, 1.84, 6.952], [9.795, 5.819, 1.214], [6.356, 4.555, 4.536], [6.895, 7.96, 5.866], [9.586, 2.224, 0.701], [3.379, 6.823, 5.975], [7.172, 3.047, 2.976], [8.259, 3.487, 8.823], [3.527, 7.552, 3.621], [5.105, 4.689, 5.11], [8.593, 1.814, 1.545], [7.321, 4.261, 6.648], [4.054, 1.374, 8.355], [9.611, 9.449, 1.83], [1.802, 2.216, 4.823], [2.877, 4.141, 1.011], [2.969, 1.12, 9.321], [6.382, 4.124, 3.227], [9.778, 3.736, 5.359], [2.971, 9.635, 9.808], [2.357, 7.767, 6.151], [5.834, 9.283, 4.077], [4.991, 0.524, 3.694], [0.319, 7.505, 7.68], [3.769, 5.65, 8.433], [1.807, 1.864, 9.522], [7.614, 7.729, 3.584], [5.889, 4.277, 8.587], [2.503, 8.456, 3.799], [6.603, 8.594, 3.165], [2.002, 8.629, 5.077], [8.174, 3.243, 7.346], [3.662, 1.531, 7.062], [3.73, 5.586, 6.907]], "H": [[9.463, 8.008, 7.016], [5.006, 7.795, 7.908], [7.76, 2.64, 3.778], [1.541, 3.652, 2.546], [0.226, 9.227, 5.987], [6.066, 6.721, 9.699], [2.762, 5.563, 8.826], [8.333, 9.329, 8.435], [1.753, 9.109, 7.662], [6.458, 2.189, 6.368], [2.921, 4.881, 6.648], [7.906, 0.331, 2.912], [5.166, 6.858, 2.446], [8.112, 1.335, 5.0], [4.233, 4.607, 4.477], [0.478, 5.808, 6.382], [2.684, 1.938, 6.868], [4.161, 8.073, 1.642], [0.421, 3.441, 7.288], [2.138, 9.073, 2.994], [4.132, 6.617, 8.786], [7.386, 7.865, 9.807], [0.984, 5.507, 8.037], [0.122, 1.115, 7.373], [5.694, 4.534, 2.51], [5.95, 0.717, 1.805], [7.607, 6.787, 7.48], [0.451, 5.395, 3.542], [9.594, 3.988, 2.816], [1.683, 3.459, 8.082], [3.79, 9.001, 9.499], [4.991, 6.482, 4.593], [7.762, 5.375, 1.896], [2.41, 6.973, 0.236], [6.499, 8.762, 2.11], [9.838, 7.737, 8.692], [2.365, 7.595, 8.24], [3.59, 6.416, 1.83], [9.131, 5.597, 7.667], [8.695, 1.097, 9.0], [8.202, 0.027, 6.144], [5.752, 8.347, 0.423], [1.833, 4.29, 4.424], [7.59, 0.102, 0.061], [5.455, 0.553, 9.733], [8.605, 6.812, 5.225]]}}, "structure_relaxed_by_dft": {"cubic_cell_side_angstrom": 9.844, "positions_angstrom": {"C": [[6.303, 7.81, 9.6], [3.09, 1.982, 4.113], [4.186, 4.015, 0.481], [8.81, 4.41, 4.658], [1.75, 8.018, 7.485], [6.001, 8.19, 8.159], [6.097, 4.631, 7.231], [8.348, 1.066, 6.085], [3.37, 2.598, 2.852], [6.486, 3.081, 0.737], [6.92, 7.557, 7.204], [0.844, 0.077, 1.021], [8.701, 5.827, 2.232], [6.928, 3.627, 9.351], [4.089, 1.122, 4.622], [5.062, 3.109, 1.095], [8.588, 7.257, 2.645], [1.002, 1.173, 5.457], [4.161, 7.278, 2.283], [1.68, 4.335, 0.207], [2.536, 3.541, 2.22], [4.359, 0.906, 6.011], [5.396, 0.883, 8.714], [0.4, 4.741, 0.479], [7.365, 2.562, 1.696], [7.917, 0.373, 8.908], [9.297, 4.872, 3.294], [7.763, 7.382, 4.942], [5.933, 8.945, 5.455], [1.353, 3.243, 9.074], [5.28, 9.758, 6.385], [9.492, 8.039, 2.002], [6.794, 0.926, 8.069], [0.837, 1.378, 0.511], [5.153, 1.05, 2.437], [3.954, 6.813, 4.685], [1.088, 9.669, 5.459], [1.696, 7.663, 0.682], [8.727, 0.627, 2.263], [0.286, 6.027, 7.314], [9.742, 1.586, 6.439], [7.501, 4.474, 5.294], [9.509, 3.067, 6.629], [1.892, 9.064, 0.591], [0.531, 7.157, 1.228], [9.601, 3.457, 9.62], [1.258, 3.486, 4.837], [5.814, 9.643, 7.743], [4.534, 2.238, 2.1], [4.971, 4.927, 6.434], [4.629, 4.629, 9.123], [7.327, 1.833, 6.953], [9.797, 5.863, 1.199], [6.314, 4.463, 4.567], [6.873, 7.931, 5.89], [9.597, 2.253, 0.69], [3.353, 6.768, 5.947], [7.068, 2.935, 3.012], [8.255, 3.489, 8.82], [3.51, 7.539, 3.596], [5.062, 4.536, 5.132], [8.614, 1.865, 1.565], [7.31, 4.267, 6.661], [4.081, 1.441, 8.361], [9.629, 9.49, 1.86], [1.811, 2.234, 4.826], [2.867, 4.145, 1.025], [2.973, 1.142, 9.292], [6.426, 4.09, 3.218], [9.76, 3.73, 5.33], [2.979, 9.659, 9.788], [2.372, 7.75, 6.15], [5.828, 9.263, 4.094], [4.982, 0.506, 3.69], [0.327, 7.492, 7.653], [3.757, 5.659, 8.433], [1.811, 1.887, 9.492], [7.633, 7.714, 3.621], [5.87, 4.296, 8.598], [2.53, 8.489, 3.807], [6.634, 8.592, 3.195], [2.03, 8.637, 5.09], [8.163, 3.23, 7.334], [3.693, 1.6, 7.065], [3.702, 5.545, 6.899]], "H": [[9.465, 8.024, 7.011], [5.0, 7.777, 7.919], [7.505, 2.409, 3.849], [1.516, 3.636, 2.553], [0.304, 9.248, 6.069], [5.978, 6.78, 9.779], [2.747, 5.587, 8.842], [8.328, 9.318, 8.44], [1.781, 9.094, 7.682], [6.49, 2.161, 6.335], [2.895, 4.827, 6.659], [7.946, 0.387, 2.966], [5.183, 6.92, 2.426], [8.173, 1.246, 5.022], [4.187, 4.397, 4.512], [0.583, 5.87, 6.276], [2.704, 1.993, 6.88], [4.18, 8.171, 1.66], [0.413, 3.488, 7.266], [2.205, 9.162, 3.024], [4.119, 6.645, 8.743], [7.368, 7.856, 9.834], [0.977, 5.481, 7.953], [0.188, 1.166, 7.413], [5.972, 4.677, 2.433], [5.922, 0.658, 1.789], [7.585, 6.773, 7.537], [0.44, 5.318, 3.485], [9.5, 3.949, 2.741], [1.651, 3.517, 8.063], [3.785, 9.008, 9.47], [4.868, 6.291, 4.493], [7.746, 5.453, 1.842], [2.416, 6.998, 0.238], [6.572, 8.787, 2.137], [9.841, 7.663, 8.68], [2.36, 7.558, 8.25], [3.626, 6.491, 1.744], [9.142, 5.589, 7.461], [8.721, 1.088, 8.974], [8.265, 9.835, 6.23], [5.762, 8.446, 0.455], [1.823, 4.315, 4.421], [7.614, 0.118, 0.074], [5.462, 0.6, 9.757], [8.573, 6.749, 5.276]]}}, "run_times": ["melt and quenches on learned NEPs in LAMMPS, and an anneal on PET-MAD-S 1.6, 6 runs (131 to 132 atoms): 4,427 to 7,813 s each on 4 vCPUs (AMD EPYC, Intel Xeon).", "r²SCAN+rVV10 relaxation in VASP, 6 runs (131 to 132 atoms): 322 to 588 s each on 16 vCPUs (AMD EPYC, Intel Xeon).", "r²SCAN response to a field in VASP, with no result, 3 runs: 50 to 69 s each on 16 vCPUs (AMD EPYC).", "r²SCAN+rVV10 elastic constants in VASP, 6 runs (131 to 132 atoms): 555 to 1,048 s each on 16 vCPUs (AMD EPYC, Intel Xeon).", "HSE06 levels in VASP, 4 runs (131 to 132 atoms): 89 to 660 s each on 16 vCPUs (AMD EPYC).", "r²SCAN optical spectrum in VASP, 4 runs (131 to 132 atoms): 289 to 397 s each on 16 vCPUs (AMD EPYC, Intel Xeon).", "r²SCAN response to a field in VASP (132 atoms): 1,684 s on 16 vCPUs (AMD EPYC).", "a step, with no result: 7,968 s on 16 vCPUs (AMD EPYC).", "r²SCAN+rVV10 force constants in VASP (132 atoms): 806 s on 16 vCPUs (AMD EPYC)."]}